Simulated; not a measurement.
{"formula": "VCoRu2", "space_group": "P4/mmm", "property": "plasma frequency and Fermi velocity", "method": {"name": "r²SCAN", "program": "The DFT code and BoltzTraP2 26.3.1", "known_error": "In our tests on 28 metals, its plasma frequencies missed the measured ones by 13% in the median and were mostly too high, most of all in the magnets Fe and FeSn, at 1.7 and 2.6 times the measured."}, "notes": ["BoltzTraP2 interpolated the bands from 6318 irreducible k-points. The sums over the Fermi surface are at 300 K, without spin–orbit coupling, averaged over magnetic domains. The plasma frequency is Drude's, unscreened. All electrons are taken to have one mean free path λ, which isn't calculated. Correlations that make electrons heavier are left out.", "These are the figures of the magnetic order that is given, and can change much with that order.", "The remaining notes are on the crystal's structure and ground state.", "r²SCAN puts the magnetic metals Cr, Fe and Co too low in energy beside many of their compounds, so one that has been made can seem unstable, most of all where that element is among its competing phases.", "r²SCAN can give a metal moments that are too large, or that the real one lacks, and can choose the wrong order."], "caution": "The crystal's structure or ground state is in some doubt; see the notes after the results.", "structure": {"cell": {"a": 3.746, "c": 3.604}, "sites": [["V", "1a", 0, 0, 0], ["Co", "1c", 0.5, 0.5, 0], ["Ru", "2e", 0, 0.5, 0.5]], "relaxed_in": "r²SCAN", "starting_structure": "a calculated one from the Alexandria database"}, "values": {"plasma_frequency_eV": 5.46, "rms_fermi_velocity_1e5_m_per_s": 3.94, "resistivity_times_mean_free_path_1e-16_ohm_m2": 7.13, "lowest_plasma_frequency_eV": 5.29, "highest_plasma_frequency_eV": 5.78, "resistivity_times_mean_free_path_along_best_axis_1e-16_ohm_m2": 6.17, "resistivity_times_mean_free_path_along_worst_axis_1e-16_ohm_m2": 7.72}, "ground_state": {"method": "r²SCAN", "program": "dft", "energy_above_hull_meV_per_atom": 117, "magnetic_order": "antiferromagnetic"}, "notes_on_the_results": {"notes": ["The plasma frequency is 5.29 eV in the ab plane and 5.78 along c, with a root mean square of 5.46. On their own k-mesh, these sums have 0.93 states per eV and atom at the Fermi level.", "The resistivity times λ is 7.72 × 10⁻¹⁶ Ω m² in the ab plane and 6.17 along c, with a harmonic mean of 7.13.", "The remaining notes are on the crystal's structure and ground state.", "Another structure of this formula, one built by analogy in space group Fm-3m, lies 20 meV per atom below the crystal.", "In its magnetic order, a distortion strains the crystal by up to 0.6%, which is averaged out in the structure that is given."]}, "run_times": {"this_property": ["r²SCAN single point with band energies, 23 runs (8 atoms, 2,156 k-points, spin-polarised): from 34 s (bands at 575 k-points) to 1.8 min (bands at 574 k-points) on 16 vCPUs, summing to 23 min.", "BoltzTraP2, band interpolation and Boltzmann transport, 4 runs (8 atoms, 22 bands): from 9 s (140 irreducible k-points) to 51 s (2,288 irreducible k-points) on 4 vCPUs (AMD EPYC), summing to 85 s.", "BoltzTraP2, band interpolation and Boltzmann transport (8 atoms, 22 bands, 6,318 irreducible k-points): 2.7 min on 32 vCPUs (AMD EPYC).", "Together these used 7.7 vCPU-hours."]}}